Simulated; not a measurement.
{"formula": "CaAg8In4", "space_group": "I4/mmm", "property": "electric field gradients and quadrupole couplings", "method": {"name": "r²SCAN", "program": "dft", "known_error": "In our tests on 74 crystals, 83 quadrupole couplings of various elements lay typically 10% from the measured ones, and within 25% four times in five, though small ones can be far off."}, "notes": ["The gradients are for atoms at rest. Vzz is the tensor's principal value of largest size. A coupling is the size of eQVzz/h, for the isotope's tabulated quadrupole moment Q (Stone, IAEA, INDC(NDS)-0833, 2021). A site's number counts its element's sites in the structure's order.", "Spin–orbit coupling is left out, which can move the gradients at and beside In. In our tests it moved some heavy elements' by next to nothing, and Bi's in Bi₂Se₃ by over half."], "caution": "Some of these results are doubtful; see the notes after them.", "values": {"sites": {"Ca": {"Vzz_1e21_V_per_m2": null}, "Ag1": {"Vzz_1e21_V_per_m2": -2.57, "asymmetry": 0.56}, "Ag2": {"Vzz_1e21_V_per_m2": -3.37, "asymmetry": 0.02}, "In": {"Vzz_1e21_V_per_m2": -4.7, "asymmetry": 0.49, "Vzz_axis": "at 35° to its shortest bond (to Ag)", "isotope": "115In", "quadrupole_coupling_size_MHz": 87.7, "highest_NQR_line_MHz": 14.3}}}, "structure": {"cell": {"a": 9.617, "c": 5.757}, "sites": [["Ca", "2a", 0, 0, 0], ["Ag", "8i", 0.3509, 0, 0], ["Ag", "8j", 0.2859, 0.5, 0], ["In", "8f", 0.25, 0.25, 0.25]], "relaxed_in": "r²SCAN", "starting_structure": "a calculated one from the Alexandria database"}, "ground_state": {"method": "r²SCAN", "program": "dft", "energy_above_hull_meV_per_atom": 80, "magnetic_order": "none"}, "notes_on_the_results": {"notes": ["In 10²¹ V/m², Vzz comes out as +0.2 (asymmetry 0.00) at Ca. That isn't given as a value, since it changes much with the k-points.", "At In, a coarser mesh of k-points changes the gradient by 21%.", "By Löwdin's projections, In's p orbital along the axis of Vzz holds 1.00 electrons, and the two across it 0.90 each on average. These counts move charge from anions to cations, so they compare only between sites with like neighbours, and to about 0.03 electron. In our tests an imbalance of under 0.2 electron followed the gradient poorly.", "At Ag1 and Ag2, a coarser mesh of k-points may change the gradient by up to a quarter, or by 0.04 × 10²¹ V/m² where it is small."]}, "run_times": {"this_property": ["r²SCAN single point with electric field gradients (13 atoms, 768 k-points): 20 s on 16 vCPUs (Intel Xeon).", "r²SCAN single point with electric field gradients (13 atoms, 320 k-points): 41 s on 4 vCPUs (Intel Xeon).", "r²SCAN single point (13 atoms, 320 k-points): 73 s on 4 vCPUs (Intel Xeon).", "Together these used 13 vCPU-minutes."]}}